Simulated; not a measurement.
{"formula": "Ti5NbBi2", "space_group": "I4/mmm", "property": "electric field gradients and quadrupole couplings", "method": {"name": "r²SCAN", "program": "dft", "known_error": "In our tests on 74 crystals, none a known magnet or with a U, 83 quadrupole couplings lay typically 10% from the measured ones, but small ones can be far off, and in four salts with nearly degenerate d orbitals Fe's Mössbauer splittings were mostly 1.6 to 3 times too large."}, "notes": ["The gradients are for atoms at rest. Vzz is the tensor's principal value of largest size. A coupling is the size of eQVzz/h, for the isotope's tabulated quadrupole moment Q (Stone, IAEA, INDC(NDS)-0833, 2021, and for Bi arXiv:2503.19488). A site's number counts its element's sites in the structure's order. The gradients are calculated with harder PAW data than usual, which can change the gradients at elements other than Bi by about a tenth.", "Spin–orbit coupling is left out, which can move the gradients at and beside Bi. In our tests it moved some heavy elements' by next to nothing, and Bi's in Bi₂Se₃ by over half.", "The gradients are those of the magnetic state, whose order, uneven filling of the orbitals or slight distortion can give a site a gradient or an asymmetry that the structure's symmetry forbids. Where it makes a site's atoms differ, the largest is given. An NQR line leaves out the hyperfine field of that order, which would split it.", "The remaining notes are on the crystal's structure and ground state.", "r²SCAN can give a metal moments that are too large, or that the real one lacks, and can choose the wrong order."], "caution": "Some of these results are doubtful; see the notes after them.", "values": {"sites": {"Ti1": {"Vzz_1e21_V_per_m2": 5.75, "asymmetry": 0.05, "isotope": "49Ti", "quadrupole_coupling_size_MHz": 34.3, "highest_NQR_line_MHz": 7.36}, "Ti2": {"Vzz_1e21_V_per_m2": -2.5, "asymmetry": 0.58, "isotope": "49Ti", "quadrupole_coupling_size_MHz": 15.0, "highest_NQR_line_MHz": 3.09}, "Nb": {"Vzz_1e21_V_per_m2": 10.6, "asymmetry": 0.01, "isotope": "93Nb", "quadrupole_coupling_size_MHz": 81.7, "highest_NQR_line_MHz": 13.6}, "Bi": {"Vzz_1e21_V_per_m2": -2.91, "asymmetry": 0.11, "Vzz_axis": "along c (along its bonds to Nb and Ti)", "isotope": "209Bi", "quadrupole_coupling_size_MHz": 29.7, "highest_NQR_line_MHz": 4.94}}}, "structure": {"cell": {"a": 4.993, "c": 12.135}, "sites": [["Ti", "2a", 0, 0, 0], ["Ti", "8g", 0, 0.5, 0.1186], ["Nb", "2b", 0, 0, 0.5], ["Bi", "4e", 0, 0, 0.2491]], "relaxed_in": "r²SCAN", "starting_structure": "a calculated one from the Alexandria database"}, "ground_state": {"method": "r²SCAN", "program": "dft", "energy_above_hull_meV_per_atom": 39, "magnetic_order": "antiferromagnetic"}, "notes_on_the_results": {"notes": ["By Löwdin's projections, Bi's p orbital along the axis of Vzz holds 1.28 electrons, and the two across it 1.25 each on average. These counts move charge from anions to cations, so they compare only between sites with like neighbours, and to about 0.03 electron. In our tests an imbalance of under 0.2 electron followed the gradient poorly.", "At Ti1, Ti2 and Nb, a coarser mesh of k-points may change the gradient by up to a quarter, or by 0.04 × 10²¹ V/m² where it is small.", "The remaining notes are on the crystal's structure and ground state.", "Another structure of this formula, one built by analogy with a form of Ti₅NbSb₂, in space group P-4m2, lies 13 meV per atom below the crystal.", "In its magnetic order, a distortion strains the crystal by up to 0.2% and shifts atoms by up to 0.02 Å, which is averaged out in the structure that is given."]}, "run_times": {"this_property": ["r²SCAN single point with electric field gradients, 2 runs (16 atoms, spin-polarised, 800 eV cutoff): 4.6 min (288 k-points) and 8.2 min (735 k-points) on 16 vCPUs.", "r²SCAN single point, 2 runs (16 atoms, 288 k-points, spin-polarised): 83 s to 2.8 min each on 16 vCPUs (AMD EPYC).", "Together these used 4.5 vCPU-hours."]}}